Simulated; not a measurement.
{"formula": "GaAl3As4", "space_group": "P-43m", "property": "phonon spectrum", "method": {"name": "harmonic phonons by finite displacements in r²SCAN", "program": "The DFT code for the forces and phonopy 4.13 for the interpolation, with our own scripts for the force constants and sums", "known_error": "In our tests of r²SCAN on insulators without moments, the highest optical frequency at Γ, without any longitudinal shift, was typically 1.3% from the measured one (91 crystals) and the entropy at 298 K 1.2% (62), with nine in ten within about 6 and 4%, but one soft polar mode was 30% too low."}, "notes": ["The force constants are from frozen waves at 5 distinct wavevectors, on a superlattice that is at least 16 Å across.", "The LO–TO splitting is from Born charges and ε∞ found by perturbation theory with r²SCAN.", "The optical frequencies at Γ are without the shift of the longitudinal modes.", "The sums over the modes are given whether or not the crystal survives to each temperature, and leave out anharmonicity and thermal expansion.", "An instability between the calculated wavevectors could be missed, as could a weak one to a uniform strain.", "The Debye temperature is that of a Debye spectrum with the same mean frequency, and can lie far from the usual one, which rests on the sound waves.", "The dispersion's lines are in the reciprocal axes of the conventional cell, and run from Γ up to the wave that doubles the primitive cell. A point with * is interpolated, which is least sure for the lowest branches, and can make a real mode imaginary. At ζ = 0 the longitudinal modes have their shift for that direction.", "The remaining notes are on the crystal's structure and ground state.", "The gap in r²SCAN is typically 20 to 30% too narrow, by our tests."], "structure": {"cell": {"a": 5.677}, "sites": [["Ga", "1a", 0, 0, 0], ["Al", "3c", 0, 0.5, 0.5], ["As", "4e", 0.2504, 0.2504, 0.2504]], "relaxed_in": "r²SCAN", "starting_structure": "an ordered model of a disordered alloy, made by putting other elements into a structure from the Materials Project or the Crystallography Open Database and relaxing it with the learned potential PET-OMat"}, "values": {"has_imaginary_modes": false, "highest_frequency_cm-1": 395, "optical_frequencies_at_gamma_cm-1": [93, 93, 93, 108, 108, 108, 214, 220, 220, 243, 243, 243, 331, 331, 331, 354, 354, 354, 380, 380, 380], "highest_longitudinal_frequency_at_gamma_cm-1": 395, "frequencies_at_zone_boundary_cm-1": {"R": [68, 68, 68, 77, 77, 80, 80, 80, 211, 216, 216, 216, 243, 243, 243, 348, 348, 348, 353, 353, 362, 362, 362, 374], "X": [78, 78, 89, 89, 111, 135, 136, 136, 146, 152, 195, 200, 234, 234, 260, 336, 338, 338, 341, 341, 343, 343, 372, 395], "M": [82, 82, 91, 94, 109, 131, 131, 133, 176, 177, 177, 178, 237, 237, 259, 341, 341, 341, 342, 342, 346, 360, 360, 365]}, "dispersion_cm-1": {"(ζ, 0, 0)": {"ζ = 0": [0, 0, 0, 93, 93, 93, 108, 108, 108, 214, 220, 220, 243, 243, 247, 331, 331, 331, 354, 354, 369, 380, 380, 395], "ζ = 1/8*": [25, 25, 40, 95, 95, 96, 111, 111, 112, 209, 216, 218, 242, 242, 250, 331, 331, 332, 352, 352, 369, 376, 376, 395], "ζ = 1/4*": [48, 48, 77, 97, 97, 105, 120, 120, 121, 195, 208, 211, 239, 239, 255, 331, 331, 334, 349, 349, 365, 365, 370, 395], "ζ = 3/8*": [67, 67, 94, 94, 104, 122, 131, 131, 131, 175, 199, 204, 236, 236, 259, 333, 333, 335, 344, 344, 351, 351, 372, 395], "ζ = 1/2": [78, 78, 89, 89, 111, 135, 136, 136, 146, 152, 195, 200, 234, 234, 260, 336, 338, 338, 341, 341, 343, 343, 372, 395]}, "(ζ, ζ, 0)": {"ζ = 0": [0, 0, 0, 93, 93, 93, 108, 108, 108, 214, 220, 220, 243, 243, 247, 331, 331, 331, 354, 354, 369, 380, 380, 395], "ζ = 1/8*": [26, 37, 60, 95, 97, 99, 110, 113, 118, 205, 213, 215, 241, 242, 251, 331, 331, 332, 351, 353, 365, 372, 377, 392], "ζ = 1/4*": [50, 72, 98, 98, 107, 114, 116, 121, 138, 188, 194, 204, 238, 240, 255, 330, 333, 337, 350, 350, 355, 361, 367, 383], "ζ = 3/8*": [70, 92, 97, 99, 106, 119, 127, 140, 152, 178, 180, 194, 236, 238, 258, 332, 336, 346, 347, 348, 351, 357, 359, 369], "ζ = 1/2": [82, 82, 91, 94, 109, 131, 131, 133, 176, 177, 177, 178, 237, 237, 259, 341, 341, 341, 342, 342, 346, 360, 360, 365]}, "(ζ, ζ, ζ)": {"ζ = 0": [0, 0, 0, 93, 93, 93, 108, 108, 108, 214, 220, 220, 243, 243, 247, 331, 331, 331, 354, 354, 369, 380, 380, 395], "ζ = 1/8*": [34, 34, 76, 95, 95, 106, 108, 120, 120, 202, 211, 211, 241, 241, 252, 332, 332, 332, 352, 352, 362, 373, 373, 390], "ζ = 1/4": [60, 60, 92, 92, 102, 112, 133, 133, 148, 188, 195, 195, 239, 239, 255, 336, 337, 337, 349, 349, 355, 361, 361, 380], "ζ = 3/8*": [70, 70, 82, 82, 88, 89, 103, 103, 192, 204, 208, 208, 241, 241, 250, 344, 347, 347, 351, 351, 356, 356, 361, 371], "ζ = 1/2": [68, 68, 68, 77, 77, 80, 80, 80, 211, 216, 216, 216, 243, 243, 243, 348, 348, 348, 353, 353, 362, 362, 362, 374]}}, "density_of_states": {"bin_width_cm-1": 20, "percent_of_modes": [0, 0, 1, 5, 11, 9, 7, 2, 3, 8, 4, 7, 6, 0, 0, 0, 8, 20, 7, 2]}, "mean_frequency_cm-1": 225, "mean_frequency_by_element_cm-1": {"Ga": 173, "Al": 304, "As": 179}, "debye_temperature_of_the_mean_frequency_K": 432, "widest_gap_cm-1": 70, "branch_groups": [{"branches": 12, "range_cm-1": [0, 220], "kinetic_energy_percent": {"As": 73, "Al": 15, "Ga": 12}}, {"branches": 3, "range_cm-1": [234, 260], "kinetic_energy_percent": {"As": 50, "Ga": 49}}, {"branches": 9, "range_cm-1": [330, 395], "kinetic_energy_percent": {"Al": 80, "As": 20}}], "zero_point_energy_meV_per_atom": 41.9, "vibrational_free_energy_meV_per_atom": {"50 K": 42, "100 K": 39, "200 K": 24, "298 K": 0, "600 K": -116, "1000 K": -328}, "vibrational_entropy_J_per_K_mol_atoms": {"50 K": 2.5, "100 K": 8.4, "200 K": 19.6, "298 K": 28.0, "600 K": 44.4, "1000 K": 56.9}, "isochoric_heat_capacity_J_per_K_mol_atoms": {"50 K": 5.3, "100 K": 12.2, "200 K": 19.6, "298 K": 22.2, "600 K": 24.2, "1000 K": 24.7}, "isochoric_specific_heat_at_298_K_J_per_g_K": 0.395, "mean_on_site_force_constant_N_per_m": {"Ga": 148, "Al": 162, "As": 178}, "rms_displacement_along_one_axis_at_298_K_Å": {"Ga": 0.092, "Al": 0.09, "As": 0.084}, "rms_displacement_along_one_axis_at_0_K_Å": {"Ga": 0.043, "Al": 0.051, "As": 0.041}}, "ground_state": {"method": "r²SCAN", "program": "dft", "energy_above_hull_meV_per_atom": 3, "magnetic_order": "none"}, "notes_on_the_results": {"notes": ["The zone's boundary is listed only where a wave doubles the cell. The softest mode there has 55% of its kinetic energy on As and 38% on Ga. Ga moves furthest."]}, "run_times": {"this_property": ["r²SCAN single point, 5 runs (8 atoms, 128 k-points): 12 to 18 s each on 4 vCPUs (AMD EPYC), summing to 81 s.", "r²SCAN single point, 16 runs: from 9 s (16 atoms, 64 k-points) to 29 s (32 atoms, 32 k-points) on 16 vCPUs (AMD EPYC), summing to 4.4 min.", "r²SCAN DFPT permittivity and Born charges with their ground state (8 atoms, 5×5×5 k-mesh, 5×5×5 k-mesh for the density and further k-points of its own for the field's response): 31 s on 4 vCPUs (AMD EPYC).", "phonopy, phonon spectrum and thermal properties from given force constants (8 atoms): 2 s on 4 vCPUs (AMD EPYC).", "phonopy, phonon density of states from given force constants (8 atoms): 2 s on 4 vCPUs (AMD EPYC).", "phonopy, phonon dispersion from given force constants (8 atoms): 2 s on 4 vCPUs (AMD EPYC).", "Together these used 78 vCPU-minutes."]}}